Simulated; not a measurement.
{"formula": "Ag2CuSbSe4", "space_group": "I-42m", "property": "shifts of the vibrations at Γ with pressure", "method": {"name": "harmonic modes at Γ, from force constants by displacements in r²SCAN+rVV10, in cells with 2% less and more volume, with the shape and atoms relaxed", "program": "The DFT code, with our own scripts for the modes and their slopes", "known_error": "In our only test on a metal, Sb, the slope was nearly twice the measured one, while in 14 insulators without moments, half of 62 measured slopes, all under 10 cm⁻¹ per GPa, were met within 0.4."}, "notes": ["A Grüneisen parameter is −d ln ν/d ln V, and a slope is that times the frequency over the bulk modulus, both at zero pressure and 0 K.", "Under 50 cm⁻¹ neither a Grüneisen parameter nor a slope counts as a value, since a small error in the forces can change them much.", "In our tests, two codes' Grüneisen parameters differed by up to 0.15 for lines above 170 cm⁻¹, and mostly by up to 0.4 for those from 90 to 150, and none under 90 was compared. For a line near 90 cm⁻¹ that pressure softens fast, they were −5.9 and −4.4.", "In our tests on 20 non-magnetic metals in r²SCAN, 1.5 times the k-points along each axis changed the highest line's Grüneisen parameter by 3% or less in 18, and by 10 and 14% in the other two.", "The k-points can move a metal's low modes far: in our tests a denser mesh raised one by half in one metal, and made a large imaginary one real in another.", "The values leave out spin–orbit coupling.", "The remaining notes are on the crystal's structure and ground state.", "r²SCAN+rVV10 puts Cu's and Ag's filled d levels too high, so such a compound's gap is typically 0.6 to 1.1 eV too narrow, and can close."], "caution": "Some of these results are doubtful; see the notes after them.", "structure": {"cell": {"a": 5.709, "c": 12.429}, "sites": [["Ag", "4d", 0, 0.5, 0.25], ["Cu", "2a", 0, 0, 0], ["Sb", "2b", 0, 0, 0.5], ["Se", "8i", 0.2373, 0.2373, 0.1165]], "relaxed_in": "r²SCAN+rVV10", "starting_structure": "a calculated one from the Alexandria database"}, "values": {"highest_mode_slope_cm-1_per_GPa": 4.5, "highest_mode_gruneisen_parameter": 1.18, "least_gruneisen_parameter_of_modes_from_50_cm-1": -0.9, "modes": [{"frequency_cm-1": 31, "symmetry": "E", "allowed_in": "Raman and infrared", "gruneisen_parameter": null, "slope_cm-1_per_GPa": null, "kinetic_energy_and_motion": "Ag 43%, Se 30%, Cu 17%"}, {"frequency_cm-1": 38, "symmetry": "B1", "allowed_in": "Raman", "gruneisen_parameter": null, "slope_cm-1_per_GPa": null, "kinetic_energy_and_motion": "Ag 71%, Se 29%"}, {"frequency_cm-1": 47, "symmetry": "E", "allowed_in": "Raman and infrared", "gruneisen_parameter": null, "slope_cm-1_per_GPa": null, "kinetic_energy_and_motion": "Ag 62%, Se 22%"}, {"frequency_cm-1": 71, "symmetry": "B2", "allowed_in": "Raman and infrared", "gruneisen_parameter": -0.9, "slope_cm-1_per_GPa": -1.2, "kinetic_energy_and_motion": "Se 41%, Sb 30%, Cu 28%"}, {"frequency_cm-1": 119, "symmetry": "E", "allowed_in": "Raman and infrared", "gruneisen_parameter": 1.9, "slope_cm-1_per_GPa": 3.9, "kinetic_energy_and_motion": "Cu 37%, Ag 33%, Se 22%"}, {"frequency_cm-1": 128, "symmetry": "B2", "allowed_in": "Raman and infrared", "gruneisen_parameter": 2.4, "slope_cm-1_per_GPa": 5.4, "kinetic_energy_and_motion": "Ag 65%, Cu 18%"}, {"frequency_cm-1": 142, "symmetry": "E", "allowed_in": "Raman and infrared", "gruneisen_parameter": 2.0, "slope_cm-1_per_GPa": 4.9, "kinetic_energy_and_motion": "Se 69%, Ag 28%"}, {"frequency_cm-1": 146, "symmetry": "A2", "allowed_in": "neither Raman nor infrared", "gruneisen_parameter": 1.7, "slope_cm-1_per_GPa": 4.4, "kinetic_energy_and_motion": "Se 100%"}, {"frequency_cm-1": 152, "symmetry": "A1", "allowed_in": "Raman", "gruneisen_parameter": 1.5, "slope_cm-1_per_GPa": 4.1, "kinetic_energy_and_motion": "Se 100%; stretches Sb–Se"}, {"frequency_cm-1": 175, "symmetry": "B2", "allowed_in": "Raman and infrared", "gruneisen_parameter": 3.25, "slope_cm-1_per_GPa": 9.9, "kinetic_energy_and_motion": "Se 54%, Cu 41%; stretches Cu–Se"}, {"frequency_cm-1": 179, "symmetry": "A1", "allowed_in": "Raman", "gruneisen_parameter": 1.68, "slope_cm-1_per_GPa": 5.2, "kinetic_energy_and_motion": "Se 100%"}, {"frequency_cm-1": 185, "symmetry": "E", "allowed_in": "Raman and infrared", "gruneisen_parameter": 2.59, "slope_cm-1_per_GPa": 8.3, "kinetic_energy_and_motion": "Se 63%, Cu 33%; stretches Cu–Se"}, {"frequency_cm-1": 188, "symmetry": "B1", "allowed_in": "Raman", "gruneisen_parameter": 1.95, "slope_cm-1_per_GPa": 6.4, "kinetic_energy_and_motion": "Se 71%, Ag 29%"}, {"frequency_cm-1": 204, "symmetry": "E", "allowed_in": "Raman and infrared", "gruneisen_parameter": 1.31, "slope_cm-1_per_GPa": 4.7, "kinetic_energy_and_motion": "Sb 50%, Se 50%; stretches Sb–Se"}, {"frequency_cm-1": 218, "symmetry": "B2", "allowed_in": "Raman and infrared", "gruneisen_parameter": 1.18, "slope_cm-1_per_GPa": 4.5, "kinetic_energy_and_motion": "Se 49%, Sb 47%; stretches Sb–Se"}], "bulk_modulus_GPa": 57, "percent_change_of_axes_for_1_percent_of_volume": {"a": 0.41, "c": 0.18}}, "ground_state": {"method": "r²SCAN+rVV10", "program": "dft", "energy_above_hull_meV_per_atom": 58, "magnetic_order": "none"}, "notes_on_the_results": {"notes": ["If it's really a metal, free electrons largely hide the infrared lines.", "In its harmonic spectrum, by frozen waves, a mode at Γ or on the zone's boundary is too soft, beside the calculation's noise, to be sure of its frequency or that it's real."]}, "run_times": {"this_property": ["r²SCAN+rVV10 relaxation in a fixed cell, 5 runs (8 atoms, 432 k-points): from 12 s (1 step) to 19 s (3 steps) on 16 vCPUs (AMD EPYC), summing to 82 s.", "r²SCAN+rVV10 finite-difference Γ-point phonons with their ground state, 3 runs (8 atoms, 432 k-points): 5.5 to 6.0 min each on 16 vCPUs (AMD EPYC), summing to 18 min.", "Together these used 5.0 vCPU-hours."]}}